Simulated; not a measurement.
{"formula": "NiWO4", "space_group": "P2/c", "property": "electronic permittivity and Born charges", "method": {"name": "HSE06 perturbation theory, with the ions held, on the structure from r²SCAN+U (U = 2.4 eV on Ni and 3 eV on W), in its magnetic order", "program": "dft", "known_error": "In our tests of HSE06 on 15 magnetic insulators, beside four in which it gave no value or didn't finish, the electronic permittivity was typically 6% from the measured one, and no crystal's mean error was much over 10%, except in two compounds of Eu, whose values were 20 and 51% too high."}, "notes": ["The indices and the reflectance, at normal incidence, hold well below the gap and above the vibrations, and the polarisability is by Clausius and Mossotti's relation. A single permittivity is a mean over directions, and the single index and the reflectance follow from the mean electronic permittivity. The principal indices are listed lowest first, and the birefringence is their spread.", "Tensors have x along a and y in the plane of a and b, and a Born tensor is that of the atom at its site's listed position, with a row for each direction of the field. An element's sites are numbered in the structure's order.", "The structure's stability wasn't tested in HSE06.", "The values leave out spin–orbit coupling.", "The remaining notes are on the crystal's structure and ground state.", "In our tests on oxides of divalent Mn or Ni, the gap in r²SCAN with a U was mostly too narrow, by up to 1.8 eV.", "r²SCAN+U can choose the wrong magnetic order, or give one to a crystal that really has none."], "structure": {"cell": {"a": 4.611, "b": 5.674, "c": 4.918, "beta": 89.97}, "sites": [["Ni", "2e", 0, 0.1581, 0.25], ["W", "2f", 0.5, 0.6799, 0.25], ["O", "4g", 0.2421, 0.1227, 0.5967], ["O", "4g", 0.2809, 0.392, 0.068]], "relaxed_in": "r²SCAN+U (U = 2.4 eV on Ni and 3 eV on W)", "starting_structure": "a measured one from the Crystallography Open Database"}, "values": {"electronic_permittivity": 4.94, "refractive_index": 2.22, "principal_refractive_indices": [2.173, 2.193, 2.302], "birefringence": 0.128, "reflectance_below_the_gap": 0.144, "electronic_polarisability_Å3_per_formula_unit": 8.72, "electronic_permittivity_tensor": [[4.85, 0, 0.13], [0, 4.72, 0], [0.13, 0, 5.26]], "born_charges_e": [{"site": "Ni", "mean": 2.63, "tensor": [[3.07, 0, 0.04], [0, 2.47, 0], [0.01, 0, 2.33]]}, {"site": "W", "mean": 6.58, "tensor": [[5.59, 0, 0.34], [0, 6.29, 0], [0.34, 0, 7.86]]}, {"site": "O1", "mean": -2.21, "tensor": [[-2.49, -1.36, -0.93], [-1.39, -2.31, -0.68], [-0.97, -0.53, -1.83]]}, {"site": "O2", "mean": -2.39, "tensor": [[-1.84, -0.4, 0.74], [-0.38, -2.07, -0.75], [0.79, -0.96, -3.27]]}]}, "ground_state": {"method": "r²SCAN+U", "program": "dft", "energy_above_hull_meV_per_atom": 0, "magnetic_order": "antiferromagnetic"}, "run_times": {"this_property": ["HSE06 single point (24 atoms, 12 k-points, spin-polarised): 2.5 min on 16 vCPUs (AMD EPYC).", "HSE06 DFPT permittivity and Born charges with their ground state, 2 runs (24 atoms, spin-polarised): 19 min (12 k-points) and 33 min (40 k-points) on 16 vCPUs (AMD EPYC).", "Together these used 14 vCPU-hours."]}}